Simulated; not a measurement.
{"series": "S, at the dangling bond that H123 leaves in a stack of SiO₂ on Si(110), and in stacks of the same bonding, by the channel's share of Ge", "what_changes": "the channel's share of Ge", "about": "These values are gathered from the members' own records, and the series may have further members that aren't given here. A pair of members is compared in the methods that have both. The methods disagree on it if two put it in opposite orders, each by more than any stated margin, and it's otherwise too close to tell if one is within that margin. Signs are counted likewise. A percentage is null where the mean size is within the margin. Agreement between methods doesn't show that they're right.", "quantities": [{"quantity": "the binding energy against the free atoms or radicals, in eV, with the Fermi level at mid-gap in the material that each member names", "methods_and_checks": [{"for": ["0%: a dangling bond on Si, backed by two O and one Si, with Si"], "about": "Plane-wave PAW DFT, with waves that fade out about a cutoff of 510 eV and end at 561, the one k-point (¼, ¼, ¼) and 0.01 eV of Gaussian smearing. The meta-GGA r²SCAN and the screened hybrid HSE06 each relaxed all the atoms, at a fixed lattice. The learned potential PET-MAD proposed the forms. Each defect is in its lowest held charge, and a group such as OH is whole unless a note says otherwise. A layer's band edges are calculated apart, in the same functional on a k-mesh, and lined up by the potential at its inner atoms. They are the bulk material's, and lack a thin layer's confinement, though a monolayer's are those of the lone sheet. A crystal's have r²SCAN's shift from spin–orbit coupling, which nothing else has, and a glass's lie in the tails of its bands. Against 10 measured activation energies of H₂'s reaction with dangling bonds and of the H's loss, with zero-point terms, HSE06 was 0.35 eV off on average (16% of their size). That missed our marks, but beat predicting no change between like cases. The others' mean misses were: HISS 0.36 eV (17%), r²SCAN 0.39 eV (18%). At the Si and Ge of a channel, its barriers counted from H₂ in the gas were on average 0.33 eV too low (21%), and its energies to free an H atom 0.48 eV too high (18%). Some of the measured barriers count from H₂ dissolved in the oxide, which could move that first error by 0.1 eV (6%) either way. Those are all in Si, SiGe, SiC or SiO₂, and no other material's, passivant's or step's energy was checked. r²SCAN's anharmonic X–H stretches were on average 2.6% from 12 measured ones, some of them on free surfaces. That failed our check, as it did no better between like cases than predicting no change. Against 10 measured levels of dangling bonds at Si and SiC under SiO₂, HSE06 was 0.58 eV off on average (28% of the gap). That failed our check, as it did no better between like cases than predicting no change. On Si its +1/0 levels were on average 0.31 eV too low (28%), and its 0/−1 levels 0.13 eV too high (12%). On SiC those of a C adatom over a second-layer C, which may not be the measured centre, were 2.01 eV too high (62%). Against 46 measured levels of main-group defects in bulk crystals, placed in the middle of such stacks' channels, HSE06 gave a value for 43, and was 0.13 eV off on average (7% of the gap). That missed our marks, but beat predicting no change between like cases. Against 24 measured levels of transition metals placed likewise, HSE06 was 0.18 eV off on average (13% of the gap). That passed our check. Against 9 measured levels in insulators, which are less surely assigned, HSE06 gave a value for 7, and was 0.54 eV off on average (8% of the insulator's calculated gap), mostly too low. That missed our marks, but beat predicting no change between like cases. Against 36 measured valence offsets at insulators, HSE06 was 0.73 eV off on average (36% of their size), mostly too low. That missed our marks, but beat predicting no change between like cases. HSE06's isotropic hyperfine couplings were a median of 22% from 9 measured ones. That missed our marks, but beat predicting no change between like cases. For SiO₂ on Si(110), the HSE06 barrier for holes from Si into amorphous SiO₂, as a mean over its interfaces, is 0.91 eV (20%) under the median of 4 laboratories' measurements. For SiO₂ on Si(110), the HSE06 barrier for electrons from the valence edge of Si into amorphous SiO₂, as a mean over its interfaces, is 0.33 eV (8%) under the median of 2 laboratories' measurements."}, {"for": ["25%: a dangling bond on Si, backed by two O and one Si, with Si₀.₇₅Ge₀.₂₅"], "about": "Plane-wave PAW DFT, with waves that fade out about a cutoff of 510 eV and end at 561, the one k-point (¼, ¼, ¼) and 0.01 eV of Gaussian smearing. The meta-GGA r²SCAN and the screened hybrid HSE06 each relaxed all the atoms, at a fixed lattice. The learned potential PET-MAD proposed the forms. Each defect is in its lowest held charge, and a group such as OH is whole unless a note says otherwise. A layer's band edges are calculated apart, in the same functional on a k-mesh, and lined up by the potential at its inner atoms. They are the bulk material's, and lack a thin layer's confinement, though a monolayer's are those of the lone sheet. A crystal's have r²SCAN's shift from spin–orbit coupling, which nothing else has, and a glass's lie in the tails of its bands. Against 10 measured activation energies of H₂'s reaction with dangling bonds and of the H's loss, with zero-point terms, HSE06 was 0.35 eV off on average (16% of their size). That missed our marks, but beat predicting no change between like cases. The others' mean misses were: HISS 0.36 eV (17%), r²SCAN 0.39 eV (18%). At the Si and Ge of a channel, its barriers counted from H₂ in the gas were on average 0.33 eV too low (21%), and its energies to free an H atom 0.48 eV too high (18%). Some of the measured barriers count from H₂ dissolved in the oxide, which could move that first error by 0.1 eV (6%) either way. Those are all in Si, SiGe, SiC or SiO₂, and no other material's, passivant's or step's energy was checked. r²SCAN's anharmonic X–H stretches were on average 2.6% from 12 measured ones, some of them on free surfaces. That failed our check, as it did no better between like cases than predicting no change. Against 10 measured levels of dangling bonds at Si and SiC under SiO₂, HSE06 was 0.58 eV off on average (28% of the gap). That failed our check, as it did no better between like cases than predicting no change. On Si its +1/0 levels were on average 0.31 eV too low (28%), and its 0/−1 levels 0.13 eV too high (12%). On SiC those of a C adatom over a second-layer C, which may not be the measured centre, were 2.01 eV too high (62%). Against 46 measured levels of main-group defects in bulk crystals, placed in the middle of such stacks' channels, HSE06 gave a value for 43, and was 0.13 eV off on average (7% of the gap). That missed our marks, but beat predicting no change between like cases. Against 24 measured levels of transition metals placed likewise, HSE06 was 0.18 eV off on average (13% of the gap). That passed our check. Against 9 measured levels in insulators, which are less surely assigned, HSE06 gave a value for 7, and was 0.54 eV off on average (8% of the insulator's calculated gap), mostly too low. That missed our marks, but beat predicting no change between like cases. Against 36 measured valence offsets at insulators, HSE06 was 0.73 eV off on average (36% of their size), mostly too low. That missed our marks, but beat predicting no change between like cases. HSE06's isotropic hyperfine couplings were a median of 22% from 9 measured ones. That missed our marks, but beat predicting no change between like cases."}], "members": [{"member": "0%: a dangling bond on Si, backed by two O and one Si, with Si", "note": "At mid-gap HSE06 has the charge +1 when bare, and −1 with the passivant. The stack was built round an H atom at this site, so a larger passivant may have less room than one that was there as the insulator grew. In HSE06 the passivant isn't only a cap, as it also bonds to other atoms: in charge +1, Si113 and Si117; in charge 0, Si117; in charge −1, Si130. Such a charge's energies aren't those of one bond.", "HSE06": 3.73, "HISS": 3.57, "r²SCAN": 4.08}, {"member": "25%: a dangling bond on Si, backed by two O and one Si, with Si₀.₇₅Ge₀.₂₅", "note": "At mid-gap HSE06 has the charge 0 when bare, and −1 with the passivant. The stack was built round an H atom at this site, so a larger passivant may have less room than one that was there as the insulator grew. In HSE06 the passivant isn't only a cap, as it also bonds to other atoms: in charge +1, Si113 and Si117; in charge 0, Si117; in charge −1, Si130. Such a charge's energies aren't those of one bond.", "HSE06": 3.99, "HISS": 3.85, "r²SCAN": 4.27}], "agreement": {"margin": 0.05, "all methods": {"on_each_member's_sign": {"agree": 2, "disagree": 0}, "on_each_pair's_order": {"agree": 1, "disagree": 0}}, "HISS against HSE06": {"on_each_member's_sign": {"agree": 2, "disagree": 0}, "on_each_pair's_order": {"agree": 1, "disagree": 0}, "mean_difference": -0.15, "mean_absolute_difference_as_percent_of_the_mean_size": 3.9, "mean_absolute_difference_in_changes_between_members_as_percent_of_their_mean_size": 7.7}, "r²SCAN against HSE06": {"on_each_member's_sign": {"agree": 2, "disagree": 0}, "on_each_pair's_order": {"agree": 1, "disagree": 0}, "mean_difference": 0.315, "mean_absolute_difference_as_percent_of_the_mean_size": 8.2, "mean_absolute_difference_in_changes_between_members_as_percent_of_their_mean_size": 26.9}}}, {"quantity": "the energy that passivation takes up, in eV, with atoms exchanged with their elements and the Fermi level at mid-gap in the material that each member names", "methods_and_checks": [{"for": ["0%: a dangling bond on Si, backed by two O and one Si, with Si"], "about": "Plane-wave PAW DFT, with waves that fade out about a cutoff of 510 eV and end at 561, the one k-point (¼, ¼, ¼) and 0.01 eV of Gaussian smearing. The meta-GGA r²SCAN and the screened hybrid HSE06 each relaxed all the atoms, at a fixed lattice. The learned potential PET-MAD proposed the forms. Each defect is in its lowest held charge, and a group such as OH is whole unless a note says otherwise. A layer's band edges are calculated apart, in the same functional on a k-mesh, and lined up by the potential at its inner atoms. They are the bulk material's, and lack a thin layer's confinement, though a monolayer's are those of the lone sheet. A crystal's have r²SCAN's shift from spin–orbit coupling, which nothing else has, and a glass's lie in the tails of its bands. Against 10 measured activation energies of H₂'s reaction with dangling bonds and of the H's loss, with zero-point terms, HSE06 was 0.35 eV off on average (16% of their size). That missed our marks, but beat predicting no change between like cases. The others' mean misses were: HISS 0.36 eV (17%), r²SCAN 0.39 eV (18%). At the Si and Ge of a channel, its barriers counted from H₂ in the gas were on average 0.33 eV too low (21%), and its energies to free an H atom 0.48 eV too high (18%). Some of the measured barriers count from H₂ dissolved in the oxide, which could move that first error by 0.1 eV (6%) either way. Those are all in Si, SiGe, SiC or SiO₂, and no other material's, passivant's or step's energy was checked. r²SCAN's anharmonic X–H stretches were on average 2.6% from 12 measured ones, some of them on free surfaces. That failed our check, as it did no better between like cases than predicting no change. Against 10 measured levels of dangling bonds at Si and SiC under SiO₂, HSE06 was 0.58 eV off on average (28% of the gap). That failed our check, as it did no better between like cases than predicting no change. On Si its +1/0 levels were on average 0.31 eV too low (28%), and its 0/−1 levels 0.13 eV too high (12%). On SiC those of a C adatom over a second-layer C, which may not be the measured centre, were 2.01 eV too high (62%). Against 46 measured levels of main-group defects in bulk crystals, placed in the middle of such stacks' channels, HSE06 gave a value for 43, and was 0.13 eV off on average (7% of the gap). That missed our marks, but beat predicting no change between like cases. Against 24 measured levels of transition metals placed likewise, HSE06 was 0.18 eV off on average (13% of the gap). That passed our check. Against 9 measured levels in insulators, which are less surely assigned, HSE06 gave a value for 7, and was 0.54 eV off on average (8% of the insulator's calculated gap), mostly too low. That missed our marks, but beat predicting no change between like cases. Against 36 measured valence offsets at insulators, HSE06 was 0.73 eV off on average (36% of their size), mostly too low. That missed our marks, but beat predicting no change between like cases. HSE06's isotropic hyperfine couplings were a median of 22% from 9 measured ones. That missed our marks, but beat predicting no change between like cases. For SiO₂ on Si(110), the HSE06 barrier for holes from Si into amorphous SiO₂, as a mean over its interfaces, is 0.91 eV (20%) under the median of 4 laboratories' measurements. For SiO₂ on Si(110), the HSE06 barrier for electrons from the valence edge of Si into amorphous SiO₂, as a mean over its interfaces, is 0.33 eV (8%) under the median of 2 laboratories' measurements."}, {"for": ["25%: a dangling bond on Si, backed by two O and one Si, with Si₀.₇₅Ge₀.₂₅"], "about": "Plane-wave PAW DFT, with waves that fade out about a cutoff of 510 eV and end at 561, the one k-point (¼, ¼, ¼) and 0.01 eV of Gaussian smearing. The meta-GGA r²SCAN and the screened hybrid HSE06 each relaxed all the atoms, at a fixed lattice. The learned potential PET-MAD proposed the forms. Each defect is in its lowest held charge, and a group such as OH is whole unless a note says otherwise. A layer's band edges are calculated apart, in the same functional on a k-mesh, and lined up by the potential at its inner atoms. They are the bulk material's, and lack a thin layer's confinement, though a monolayer's are those of the lone sheet. A crystal's have r²SCAN's shift from spin–orbit coupling, which nothing else has, and a glass's lie in the tails of its bands. Against 10 measured activation energies of H₂'s reaction with dangling bonds and of the H's loss, with zero-point terms, HSE06 was 0.35 eV off on average (16% of their size). That missed our marks, but beat predicting no change between like cases. The others' mean misses were: HISS 0.36 eV (17%), r²SCAN 0.39 eV (18%). At the Si and Ge of a channel, its barriers counted from H₂ in the gas were on average 0.33 eV too low (21%), and its energies to free an H atom 0.48 eV too high (18%). Some of the measured barriers count from H₂ dissolved in the oxide, which could move that first error by 0.1 eV (6%) either way. Those are all in Si, SiGe, SiC or SiO₂, and no other material's, passivant's or step's energy was checked. r²SCAN's anharmonic X–H stretches were on average 2.6% from 12 measured ones, some of them on free surfaces. That failed our check, as it did no better between like cases than predicting no change. Against 10 measured levels of dangling bonds at Si and SiC under SiO₂, HSE06 was 0.58 eV off on average (28% of the gap). That failed our check, as it did no better between like cases than predicting no change. On Si its +1/0 levels were on average 0.31 eV too low (28%), and its 0/−1 levels 0.13 eV too high (12%). On SiC those of a C adatom over a second-layer C, which may not be the measured centre, were 2.01 eV too high (62%). Against 46 measured levels of main-group defects in bulk crystals, placed in the middle of such stacks' channels, HSE06 gave a value for 43, and was 0.13 eV off on average (7% of the gap). That missed our marks, but beat predicting no change between like cases. Against 24 measured levels of transition metals placed likewise, HSE06 was 0.18 eV off on average (13% of the gap). That passed our check. Against 9 measured levels in insulators, which are less surely assigned, HSE06 gave a value for 7, and was 0.54 eV off on average (8% of the insulator's calculated gap), mostly too low. That missed our marks, but beat predicting no change between like cases. Against 36 measured valence offsets at insulators, HSE06 was 0.73 eV off on average (36% of their size), mostly too low. That missed our marks, but beat predicting no change between like cases. HSE06's isotropic hyperfine couplings were a median of 22% from 9 measured ones. That missed our marks, but beat predicting no change between like cases."}], "members": [{"member": "0%: a dangling bond on Si, backed by two O and one Si, with Si", "note": "At mid-gap HSE06 has the charge +1 when bare, and −1 with the passivant. The stack was built round an H atom at this site, so a larger passivant may have less room than one that was there as the insulator grew. In HSE06 the passivant isn't only a cap, as it also bonds to other atoms: in charge +1, Si113 and Si117; in charge 0, Si117; in charge −1, Si130. Such a charge's energies aren't those of one bond.", "HSE06": -0.88, "HISS": -0.88, "r²SCAN": -1.14}, {"member": "25%: a dangling bond on Si, backed by two O and one Si, with Si₀.₇₅Ge₀.₂₅", "note": "At mid-gap HSE06 has the charge 0 when bare, and −1 with the passivant. The stack was built round an H atom at this site, so a larger passivant may have less room than one that was there as the insulator grew. In HSE06 the passivant isn't only a cap, as it also bonds to other atoms: in charge +1, Si113 and Si117; in charge 0, Si117; in charge −1, Si130. Such a charge's energies aren't those of one bond.", "HSE06": -1.14, "HISS": -1.16, "r²SCAN": -1.32}], "agreement": {"margin": 0.05, "all methods": {"on_each_member's_sign": {"agree": 2, "disagree": 0}, "on_each_pair's_order": {"agree": 1, "disagree": 0}}, "HISS against HSE06": {"on_each_member's_sign": {"agree": 2, "disagree": 0}, "on_each_pair's_order": {"agree": 1, "disagree": 0}, "mean_difference": -0.01, "mean_absolute_difference_as_percent_of_the_mean_size": 1.0, "mean_absolute_difference_in_changes_between_members_as_percent_of_their_mean_size": 7.7}, "r²SCAN against HSE06": {"on_each_member's_sign": {"agree": 2, "disagree": 0}, "on_each_pair's_order": {"agree": 1, "disagree": 0}, "mean_difference": -0.22, "mean_absolute_difference_as_percent_of_the_mean_size": 21.8, "mean_absolute_difference_in_changes_between_members_as_percent_of_their_mean_size": 30.8}}}, {"quantity": "the level +1/0 with the passivant, in eV over the valence edge of the material that each member names", "methods_and_checks": [{"for": ["0%: a dangling bond on Si, backed by two O and one Si, with Si"], "about": "Plane-wave PAW DFT, with waves that fade out about a cutoff of 510 eV and end at 561, the one k-point (¼, ¼, ¼) and 0.01 eV of Gaussian smearing. The meta-GGA r²SCAN and the screened hybrid HSE06 each relaxed all the atoms, at a fixed lattice. The learned potential PET-MAD proposed the forms. Each defect is in its lowest held charge, and a group such as OH is whole unless a note says otherwise. A layer's band edges are calculated apart, in the same functional on a k-mesh, and lined up by the potential at its inner atoms. They are the bulk material's, and lack a thin layer's confinement, though a monolayer's are those of the lone sheet. A crystal's have r²SCAN's shift from spin–orbit coupling, which nothing else has, and a glass's lie in the tails of its bands. Against 10 measured activation energies of H₂'s reaction with dangling bonds and of the H's loss, with zero-point terms, HSE06 was 0.35 eV off on average (16% of their size). That missed our marks, but beat predicting no change between like cases. The others' mean misses were: HISS 0.36 eV (17%), r²SCAN 0.39 eV (18%). At the Si and Ge of a channel, its barriers counted from H₂ in the gas were on average 0.33 eV too low (21%), and its energies to free an H atom 0.48 eV too high (18%). Some of the measured barriers count from H₂ dissolved in the oxide, which could move that first error by 0.1 eV (6%) either way. Those are all in Si, SiGe, SiC or SiO₂, and no other material's, passivant's or step's energy was checked. r²SCAN's anharmonic X–H stretches were on average 2.6% from 12 measured ones, some of them on free surfaces. That failed our check, as it did no better between like cases than predicting no change. Against 10 measured levels of dangling bonds at Si and SiC under SiO₂, HSE06 was 0.58 eV off on average (28% of the gap). That failed our check, as it did no better between like cases than predicting no change. On Si its +1/0 levels were on average 0.31 eV too low (28%), and its 0/−1 levels 0.13 eV too high (12%). On SiC those of a C adatom over a second-layer C, which may not be the measured centre, were 2.01 eV too high (62%). Against 46 measured levels of main-group defects in bulk crystals, placed in the middle of such stacks' channels, HSE06 gave a value for 43, and was 0.13 eV off on average (7% of the gap). That missed our marks, but beat predicting no change between like cases. Against 24 measured levels of transition metals placed likewise, HSE06 was 0.18 eV off on average (13% of the gap). That passed our check. Against 9 measured levels in insulators, which are less surely assigned, HSE06 gave a value for 7, and was 0.54 eV off on average (8% of the insulator's calculated gap), mostly too low. That missed our marks, but beat predicting no change between like cases. Against 36 measured valence offsets at insulators, HSE06 was 0.73 eV off on average (36% of their size), mostly too low. That missed our marks, but beat predicting no change between like cases. HSE06's isotropic hyperfine couplings were a median of 22% from 9 measured ones. That missed our marks, but beat predicting no change between like cases. For SiO₂ on Si(110), the HSE06 barrier for holes from Si into amorphous SiO₂, as a mean over its interfaces, is 0.91 eV (20%) under the median of 4 laboratories' measurements. For SiO₂ on Si(110), the HSE06 barrier for electrons from the valence edge of Si into amorphous SiO₂, as a mean over its interfaces, is 0.33 eV (8%) under the median of 2 laboratories' measurements."}, {"for": ["25%: a dangling bond on Si, backed by two O and one Si, with Si₀.₇₅Ge₀.₂₅"], "about": "Plane-wave PAW DFT, with waves that fade out about a cutoff of 510 eV and end at 561, the one k-point (¼, ¼, ¼) and 0.01 eV of Gaussian smearing. The meta-GGA r²SCAN and the screened hybrid HSE06 each relaxed all the atoms, at a fixed lattice. The learned potential PET-MAD proposed the forms. Each defect is in its lowest held charge, and a group such as OH is whole unless a note says otherwise. A layer's band edges are calculated apart, in the same functional on a k-mesh, and lined up by the potential at its inner atoms. They are the bulk material's, and lack a thin layer's confinement, though a monolayer's are those of the lone sheet. A crystal's have r²SCAN's shift from spin–orbit coupling, which nothing else has, and a glass's lie in the tails of its bands. Against 10 measured activation energies of H₂'s reaction with dangling bonds and of the H's loss, with zero-point terms, HSE06 was 0.35 eV off on average (16% of their size). That missed our marks, but beat predicting no change between like cases. The others' mean misses were: HISS 0.36 eV (17%), r²SCAN 0.39 eV (18%). At the Si and Ge of a channel, its barriers counted from H₂ in the gas were on average 0.33 eV too low (21%), and its energies to free an H atom 0.48 eV too high (18%). Some of the measured barriers count from H₂ dissolved in the oxide, which could move that first error by 0.1 eV (6%) either way. Those are all in Si, SiGe, SiC or SiO₂, and no other material's, passivant's or step's energy was checked. r²SCAN's anharmonic X–H stretches were on average 2.6% from 12 measured ones, some of them on free surfaces. That failed our check, as it did no better between like cases than predicting no change. Against 10 measured levels of dangling bonds at Si and SiC under SiO₂, HSE06 was 0.58 eV off on average (28% of the gap). That failed our check, as it did no better between like cases than predicting no change. On Si its +1/0 levels were on average 0.31 eV too low (28%), and its 0/−1 levels 0.13 eV too high (12%). On SiC those of a C adatom over a second-layer C, which may not be the measured centre, were 2.01 eV too high (62%). Against 46 measured levels of main-group defects in bulk crystals, placed in the middle of such stacks' channels, HSE06 gave a value for 43, and was 0.13 eV off on average (7% of the gap). That missed our marks, but beat predicting no change between like cases. Against 24 measured levels of transition metals placed likewise, HSE06 was 0.18 eV off on average (13% of the gap). That passed our check. Against 9 measured levels in insulators, which are less surely assigned, HSE06 gave a value for 7, and was 0.54 eV off on average (8% of the insulator's calculated gap), mostly too low. That missed our marks, but beat predicting no change between like cases. Against 36 measured valence offsets at insulators, HSE06 was 0.73 eV off on average (36% of their size), mostly too low. That missed our marks, but beat predicting no change between like cases. HSE06's isotropic hyperfine couplings were a median of 22% from 9 measured ones. That missed our marks, but beat predicting no change between like cases."}], "members": [{"member": "0%: a dangling bond on Si, backed by two O and one Si, with Si", "note": "In HSE06 these two charges are never the lowest together. The stack was built round an H atom at this site, so a larger passivant may have less room than one that was there as the insulator grew. In HSE06 the passivant isn't only a cap, as it also bonds to other atoms: in charge +1, Si113 and Si117; in charge 0, Si117; in charge −1, Si130. Such a charge's energies aren't those of one bond.", "HSE06": 0.39, "HISS": 0.58, "TASK": 0.09, "r²SCAN": 0.05}, {"member": "25%: a dangling bond on Si, backed by two O and one Si, with Si₀.₇₅Ge₀.₂₅", "note": "In HSE06 these two charges are never the lowest together. The stack was built round an H atom at this site, so a larger passivant may have less room than one that was there as the insulator grew. In HSE06 the passivant isn't only a cap, as it also bonds to other atoms: in charge +1, Si113 and Si117; in charge 0, Si117; in charge −1, Si130. Such a charge's energies aren't those of one bond.", "HSE06": 0.13, "HISS": 0.3, "TASK": -0.17, "r²SCAN": -0.19}], "agreement": {"margin": 0.05, "HISS against HSE06": {"on_each_member's_sign": {"agree": 2, "disagree": 0}, "on_each_pair's_order": {"agree": 1, "disagree": 0}, "mean_difference": 0.18, "mean_absolute_difference_as_percent_of_the_mean_size": 69.2, "mean_absolute_difference_in_changes_between_members_as_percent_of_their_mean_size": 7.7}, "TASK against HSE06": {"on_each_member's_sign": {"agree": 1, "disagree": 1}, "on_each_pair's_order": {"agree": 1, "disagree": 0}, "mean_difference": -0.3, "mean_absolute_difference_as_percent_of_the_mean_size": 115.4, "mean_absolute_difference_in_changes_between_members_as_percent_of_their_mean_size": 0.0}, "r²SCAN against HSE06": {"on_each_member's_sign": {"agree": 0, "disagree": 1, "too_close_to_tell": 1}, "on_each_pair's_order": {"agree": 1, "disagree": 0}, "mean_difference": -0.33, "mean_absolute_difference_as_percent_of_the_mean_size": 126.9, "mean_absolute_difference_in_changes_between_members_as_percent_of_their_mean_size": 7.7}}}, {"quantity": "the level +1/−1 with the passivant, in eV over the valence edge of the material that each member names", "methods_and_checks": [{"for": ["0%: a dangling bond on Si, backed by two O and one Si, with Si"], "about": "Plane-wave PAW DFT, with waves that fade out about a cutoff of 510 eV and end at 561, the one k-point (¼, ¼, ¼) and 0.01 eV of Gaussian smearing. The meta-GGA r²SCAN and the screened hybrid HSE06 each relaxed all the atoms, at a fixed lattice. The learned potential PET-MAD proposed the forms. Each defect is in its lowest held charge, and a group such as OH is whole unless a note says otherwise. A layer's band edges are calculated apart, in the same functional on a k-mesh, and lined up by the potential at its inner atoms. They are the bulk material's, and lack a thin layer's confinement, though a monolayer's are those of the lone sheet. A crystal's have r²SCAN's shift from spin–orbit coupling, which nothing else has, and a glass's lie in the tails of its bands. Against 10 measured activation energies of H₂'s reaction with dangling bonds and of the H's loss, with zero-point terms, HSE06 was 0.35 eV off on average (16% of their size). That missed our marks, but beat predicting no change between like cases. The others' mean misses were: HISS 0.36 eV (17%), r²SCAN 0.39 eV (18%). At the Si and Ge of a channel, its barriers counted from H₂ in the gas were on average 0.33 eV too low (21%), and its energies to free an H atom 0.48 eV too high (18%). Some of the measured barriers count from H₂ dissolved in the oxide, which could move that first error by 0.1 eV (6%) either way. Those are all in Si, SiGe, SiC or SiO₂, and no other material's, passivant's or step's energy was checked. r²SCAN's anharmonic X–H stretches were on average 2.6% from 12 measured ones, some of them on free surfaces. That failed our check, as it did no better between like cases than predicting no change. Against 10 measured levels of dangling bonds at Si and SiC under SiO₂, HSE06 was 0.58 eV off on average (28% of the gap). That failed our check, as it did no better between like cases than predicting no change. On Si its +1/0 levels were on average 0.31 eV too low (28%), and its 0/−1 levels 0.13 eV too high (12%). On SiC those of a C adatom over a second-layer C, which may not be the measured centre, were 2.01 eV too high (62%). Against 46 measured levels of main-group defects in bulk crystals, placed in the middle of such stacks' channels, HSE06 gave a value for 43, and was 0.13 eV off on average (7% of the gap). That missed our marks, but beat predicting no change between like cases. Against 24 measured levels of transition metals placed likewise, HSE06 was 0.18 eV off on average (13% of the gap). That passed our check. Against 9 measured levels in insulators, which are less surely assigned, HSE06 gave a value for 7, and was 0.54 eV off on average (8% of the insulator's calculated gap), mostly too low. That missed our marks, but beat predicting no change between like cases. Against 36 measured valence offsets at insulators, HSE06 was 0.73 eV off on average (36% of their size), mostly too low. That missed our marks, but beat predicting no change between like cases. HSE06's isotropic hyperfine couplings were a median of 22% from 9 measured ones. That missed our marks, but beat predicting no change between like cases. For SiO₂ on Si(110), the HSE06 barrier for holes from Si into amorphous SiO₂, as a mean over its interfaces, is 0.91 eV (20%) under the median of 4 laboratories' measurements. For SiO₂ on Si(110), the HSE06 barrier for electrons from the valence edge of Si into amorphous SiO₂, as a mean over its interfaces, is 0.33 eV (8%) under the median of 2 laboratories' measurements."}, {"for": ["25%: a dangling bond on Si, backed by two O and one Si, with Si₀.₇₅Ge₀.₂₅"], "about": "Plane-wave PAW DFT, with waves that fade out about a cutoff of 510 eV and end at 561, the one k-point (¼, ¼, ¼) and 0.01 eV of Gaussian smearing. The meta-GGA r²SCAN and the screened hybrid HSE06 each relaxed all the atoms, at a fixed lattice. The learned potential PET-MAD proposed the forms. Each defect is in its lowest held charge, and a group such as OH is whole unless a note says otherwise. A layer's band edges are calculated apart, in the same functional on a k-mesh, and lined up by the potential at its inner atoms. They are the bulk material's, and lack a thin layer's confinement, though a monolayer's are those of the lone sheet. A crystal's have r²SCAN's shift from spin–orbit coupling, which nothing else has, and a glass's lie in the tails of its bands. Against 10 measured activation energies of H₂'s reaction with dangling bonds and of the H's loss, with zero-point terms, HSE06 was 0.35 eV off on average (16% of their size). That missed our marks, but beat predicting no change between like cases. The others' mean misses were: HISS 0.36 eV (17%), r²SCAN 0.39 eV (18%). At the Si and Ge of a channel, its barriers counted from H₂ in the gas were on average 0.33 eV too low (21%), and its energies to free an H atom 0.48 eV too high (18%). Some of the measured barriers count from H₂ dissolved in the oxide, which could move that first error by 0.1 eV (6%) either way. Those are all in Si, SiGe, SiC or SiO₂, and no other material's, passivant's or step's energy was checked. r²SCAN's anharmonic X–H stretches were on average 2.6% from 12 measured ones, some of them on free surfaces. That failed our check, as it did no better between like cases than predicting no change. Against 10 measured levels of dangling bonds at Si and SiC under SiO₂, HSE06 was 0.58 eV off on average (28% of the gap). That failed our check, as it did no better between like cases than predicting no change. On Si its +1/0 levels were on average 0.31 eV too low (28%), and its 0/−1 levels 0.13 eV too high (12%). On SiC those of a C adatom over a second-layer C, which may not be the measured centre, were 2.01 eV too high (62%). Against 46 measured levels of main-group defects in bulk crystals, placed in the middle of such stacks' channels, HSE06 gave a value for 43, and was 0.13 eV off on average (7% of the gap). That missed our marks, but beat predicting no change between like cases. Against 24 measured levels of transition metals placed likewise, HSE06 was 0.18 eV off on average (13% of the gap). That passed our check. Against 9 measured levels in insulators, which are less surely assigned, HSE06 gave a value for 7, and was 0.54 eV off on average (8% of the insulator's calculated gap), mostly too low. That missed our marks, but beat predicting no change between like cases. Against 36 measured valence offsets at insulators, HSE06 was 0.73 eV off on average (36% of their size), mostly too low. That missed our marks, but beat predicting no change between like cases. HSE06's isotropic hyperfine couplings were a median of 22% from 9 measured ones. That missed our marks, but beat predicting no change between like cases."}], "members": [{"member": "0%: a dangling bond on Si, backed by two O and one Si, with Si", "note": "The stack was built round an H atom at this site, so a larger passivant may have less room than one that was there as the insulator grew. In HSE06 the passivant isn't only a cap, as it also bonds to other atoms: in charge +1, Si113 and Si117; in charge 0, Si117; in charge −1, Si130. Such a charge's energies aren't those of one bond.", "HSE06": 0.18, "HISS": 0.35, "TASK": -0.15, "r²SCAN": -0.12}, {"member": "25%: a dangling bond on Si, backed by two O and one Si, with Si₀.₇₅Ge₀.₂₅", "note": "The stack was built round an H atom at this site, so a larger passivant may have less room than one that was there as the insulator grew. In HSE06 the passivant isn't only a cap, as it also bonds to other atoms: in charge +1, Si113 and Si117; in charge 0, Si117; in charge −1, Si130. Such a charge's energies aren't those of one bond.", "HSE06": -0.11, "HISS": 0.05, "TASK": -0.39, "r²SCAN": -0.38}], "agreement": {"margin": 0.05, "HISS against HSE06": {"on_each_member's_sign": {"agree": 1, "disagree": 0, "too_close_to_tell": 1}, "on_each_pair's_order": {"agree": 1, "disagree": 0}, "mean_difference": 0.165, "mean_absolute_difference_as_percent_of_the_mean_size": 113.8, "mean_absolute_difference_in_changes_between_members_as_percent_of_their_mean_size": 3.4}, "TASK against HSE06": {"on_each_member's_sign": {"agree": 1, "disagree": 1}, "on_each_pair's_order": {"agree": 1, "disagree": 0}, "mean_difference": -0.305, "mean_absolute_difference_as_percent_of_the_mean_size": 210.3, "mean_absolute_difference_in_changes_between_members_as_percent_of_their_mean_size": 17.2}, "r²SCAN against HSE06": {"on_each_member's_sign": {"agree": 1, "disagree": 1}, "on_each_pair's_order": {"agree": 1, "disagree": 0}, "mean_difference": -0.285, "mean_absolute_difference_as_percent_of_the_mean_size": 196.6, "mean_absolute_difference_in_changes_between_members_as_percent_of_their_mean_size": 10.3}}}, {"quantity": "the level 0/−1 with the passivant, in eV over the valence edge of the material that each member names", "methods_and_checks": [{"for": ["0%: a dangling bond on Si, backed by two O and one Si, with Si"], "about": "Plane-wave PAW DFT, with waves that fade out about a cutoff of 510 eV and end at 561, the one k-point (¼, ¼, ¼) and 0.01 eV of Gaussian smearing. The meta-GGA r²SCAN and the screened hybrid HSE06 each relaxed all the atoms, at a fixed lattice. The learned potential PET-MAD proposed the forms. Each defect is in its lowest held charge, and a group such as OH is whole unless a note says otherwise. A layer's band edges are calculated apart, in the same functional on a k-mesh, and lined up by the potential at its inner atoms. They are the bulk material's, and lack a thin layer's confinement, though a monolayer's are those of the lone sheet. A crystal's have r²SCAN's shift from spin–orbit coupling, which nothing else has, and a glass's lie in the tails of its bands. Against 10 measured activation energies of H₂'s reaction with dangling bonds and of the H's loss, with zero-point terms, HSE06 was 0.35 eV off on average (16% of their size). That missed our marks, but beat predicting no change between like cases. The others' mean misses were: HISS 0.36 eV (17%), r²SCAN 0.39 eV (18%). At the Si and Ge of a channel, its barriers counted from H₂ in the gas were on average 0.33 eV too low (21%), and its energies to free an H atom 0.48 eV too high (18%). Some of the measured barriers count from H₂ dissolved in the oxide, which could move that first error by 0.1 eV (6%) either way. Those are all in Si, SiGe, SiC or SiO₂, and no other material's, passivant's or step's energy was checked. r²SCAN's anharmonic X–H stretches were on average 2.6% from 12 measured ones, some of them on free surfaces. That failed our check, as it did no better between like cases than predicting no change. Against 10 measured levels of dangling bonds at Si and SiC under SiO₂, HSE06 was 0.58 eV off on average (28% of the gap). That failed our check, as it did no better between like cases than predicting no change. On Si its +1/0 levels were on average 0.31 eV too low (28%), and its 0/−1 levels 0.13 eV too high (12%). On SiC those of a C adatom over a second-layer C, which may not be the measured centre, were 2.01 eV too high (62%). Against 46 measured levels of main-group defects in bulk crystals, placed in the middle of such stacks' channels, HSE06 gave a value for 43, and was 0.13 eV off on average (7% of the gap). That missed our marks, but beat predicting no change between like cases. Against 24 measured levels of transition metals placed likewise, HSE06 was 0.18 eV off on average (13% of the gap). That passed our check. Against 9 measured levels in insulators, which are less surely assigned, HSE06 gave a value for 7, and was 0.54 eV off on average (8% of the insulator's calculated gap), mostly too low. That missed our marks, but beat predicting no change between like cases. Against 36 measured valence offsets at insulators, HSE06 was 0.73 eV off on average (36% of their size), mostly too low. That missed our marks, but beat predicting no change between like cases. HSE06's isotropic hyperfine couplings were a median of 22% from 9 measured ones. That missed our marks, but beat predicting no change between like cases. For SiO₂ on Si(110), the HSE06 barrier for holes from Si into amorphous SiO₂, as a mean over its interfaces, is 0.91 eV (20%) under the median of 4 laboratories' measurements. For SiO₂ on Si(110), the HSE06 barrier for electrons from the valence edge of Si into amorphous SiO₂, as a mean over its interfaces, is 0.33 eV (8%) under the median of 2 laboratories' measurements."}, {"for": ["25%: a dangling bond on Si, backed by two O and one Si, with Si₀.₇₅Ge₀.₂₅"], "about": "Plane-wave PAW DFT, with waves that fade out about a cutoff of 510 eV and end at 561, the one k-point (¼, ¼, ¼) and 0.01 eV of Gaussian smearing. The meta-GGA r²SCAN and the screened hybrid HSE06 each relaxed all the atoms, at a fixed lattice. The learned potential PET-MAD proposed the forms. Each defect is in its lowest held charge, and a group such as OH is whole unless a note says otherwise. A layer's band edges are calculated apart, in the same functional on a k-mesh, and lined up by the potential at its inner atoms. They are the bulk material's, and lack a thin layer's confinement, though a monolayer's are those of the lone sheet. A crystal's have r²SCAN's shift from spin–orbit coupling, which nothing else has, and a glass's lie in the tails of its bands. Against 10 measured activation energies of H₂'s reaction with dangling bonds and of the H's loss, with zero-point terms, HSE06 was 0.35 eV off on average (16% of their size). That missed our marks, but beat predicting no change between like cases. The others' mean misses were: HISS 0.36 eV (17%), r²SCAN 0.39 eV (18%). At the Si and Ge of a channel, its barriers counted from H₂ in the gas were on average 0.33 eV too low (21%), and its energies to free an H atom 0.48 eV too high (18%). Some of the measured barriers count from H₂ dissolved in the oxide, which could move that first error by 0.1 eV (6%) either way. Those are all in Si, SiGe, SiC or SiO₂, and no other material's, passivant's or step's energy was checked. r²SCAN's anharmonic X–H stretches were on average 2.6% from 12 measured ones, some of them on free surfaces. That failed our check, as it did no better between like cases than predicting no change. Against 10 measured levels of dangling bonds at Si and SiC under SiO₂, HSE06 was 0.58 eV off on average (28% of the gap). That failed our check, as it did no better between like cases than predicting no change. On Si its +1/0 levels were on average 0.31 eV too low (28%), and its 0/−1 levels 0.13 eV too high (12%). On SiC those of a C adatom over a second-layer C, which may not be the measured centre, were 2.01 eV too high (62%). Against 46 measured levels of main-group defects in bulk crystals, placed in the middle of such stacks' channels, HSE06 gave a value for 43, and was 0.13 eV off on average (7% of the gap). That missed our marks, but beat predicting no change between like cases. Against 24 measured levels of transition metals placed likewise, HSE06 was 0.18 eV off on average (13% of the gap). That passed our check. Against 9 measured levels in insulators, which are less surely assigned, HSE06 gave a value for 7, and was 0.54 eV off on average (8% of the insulator's calculated gap), mostly too low. That missed our marks, but beat predicting no change between like cases. Against 36 measured valence offsets at insulators, HSE06 was 0.73 eV off on average (36% of their size), mostly too low. That missed our marks, but beat predicting no change between like cases. HSE06's isotropic hyperfine couplings were a median of 22% from 9 measured ones. That missed our marks, but beat predicting no change between like cases."}], "members": [{"member": "0%: a dangling bond on Si, backed by two O and one Si, with Si", "note": "In HSE06 these two charges are never the lowest together. The stack was built round an H atom at this site, so a larger passivant may have less room than one that was there as the insulator grew. In HSE06 the passivant isn't only a cap, as it also bonds to other atoms: in charge +1, Si113 and Si117; in charge 0, Si117; in charge −1, Si130. Such a charge's energies aren't those of one bond.", "HSE06": -0.04, "HISS": 0.13, "TASK": -0.38, "r²SCAN": -0.29}, {"member": "25%: a dangling bond on Si, backed by two O and one Si, with Si₀.₇₅Ge₀.₂₅", "note": "In HSE06 these two charges are never the lowest together. The stack was built round an H atom at this site, so a larger passivant may have less room than one that was there as the insulator grew. In HSE06 the passivant isn't only a cap, as it also bonds to other atoms: in charge +1, Si113 and Si117; in charge 0, Si117; in charge −1, Si130. Such a charge's energies aren't those of one bond.", "HSE06": -0.34, "HISS": -0.2, "TASK": -0.62, "r²SCAN": -0.56}], "agreement": {"margin": 0.05, "HISS against HSE06": {"on_each_member's_sign": {"agree": 1, "disagree": 0, "too_close_to_tell": 1}, "on_each_pair's_order": {"agree": 1, "disagree": 0}, "mean_difference": 0.155, "mean_absolute_difference_as_percent_of_the_mean_size": 81.6, "mean_absolute_difference_in_changes_between_members_as_percent_of_their_mean_size": 10.0}, "TASK against HSE06": {"on_each_member's_sign": {"agree": 1, "disagree": 0, "too_close_to_tell": 1}, "on_each_pair's_order": {"agree": 1, "disagree": 0}, "mean_difference": -0.31, "mean_absolute_difference_as_percent_of_the_mean_size": 163.2, "mean_absolute_difference_in_changes_between_members_as_percent_of_their_mean_size": 20.0}, "r²SCAN against HSE06": {"on_each_member's_sign": {"agree": 1, "disagree": 0, "too_close_to_tell": 1}, "on_each_pair's_order": {"agree": 1, "disagree": 0}, "mean_difference": -0.235, "mean_absolute_difference_as_percent_of_the_mean_size": 123.7, "mean_absolute_difference_in_changes_between_members_as_percent_of_their_mean_size": 10.0}}}]}